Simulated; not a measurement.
{"formula": "Sr2MgSn6", "space_group": "P-3m1", "property": "Mössbauer parameters", "of": {"nucleus": "119Sn"}, "method": {"name": "r²SCAN", "program": "dft", "known_error": "In our tests its isomer shifts missed 27 measured ones by 0.12 mm/s on average, and its splittings were typically a quarter off, and too large for tin(II)."}, "notes": ["The parameters are for atoms at rest. Velocities are for the γ ray of 23.87 keV. The splitting has the sign of eQVzz, for the excited level's tabulated quadrupole moment Q of −132 mb (Stone, IAEA, INDC(NDS)-0833, 2021).", "The isomer shift is against CaSnO₃ or SnO₂, from the density at the nucleus by a straight line that is fitted to the measured shifts of 27 sites. How well it ranks similar crystals hasn't been tested.", "Spin–orbit coupling is left out, which can move the gradients at and beside Sn. In our tests it moved some heavy elements' by next to nothing, and Bi's in Bi₂Se₃ by over half.", "Where the asymmetry is near 1, the signs and Vzz's axis say little.", "The remaining notes are on the crystal's structure and ground state.", "r²SCAN puts grey tin, the reference for Sn, about 0.1 eV per atom too far below white tin, the metal (against the real difference in Mehl et al., arXiv:2010.07168). So a metal's formation energy can be about 0.1 eV too high for each Sn atom, as our fit to measured intermetallics also finds, with a wide scatter. That changes its energy above the hull only where elemental Sn is a competing phase."], "structure": {"cell": {"a": 6.968, "c": 6.199}, "sites": [["Sr", "2d", "1/3", "2/3", 0.1636], ["Mg", "1a", 0, 0, 0], ["Sn", "6i", 0.1828, 0.8172, 0.6675]], "relaxed_in": "r²SCAN", "starting_structure": "a calculated one from the Alexandria database"}, "values": {"sites": {"Sn": {"isomer_shift_mm_per_s": 2.34, "quadrupole_splitting_mm_per_s": 0.99, "Vzz_1e21_V_per_m2": -10.6, "asymmetry": 0.91, "Vzz_axis": "at 31° to its shortest bond (to Mg)"}}}, "ground_state": {"method": "r²SCAN", "program": "dft", "energy_above_hull_meV_per_atom": 54, "magnetic_order": "none"}, "notes_on_the_results": {"notes": ["By Löwdin's projections, Sn's valence shell holds 1.50 s and 2.75 p electrons, of which the p orbital along the axis of Vzz holds 1.06 electrons, and the two across it 0.84 each on average. These counts move charge from anions to cations, so they compare only between sites with like neighbours, and to about 0.03 electron. In our tests such counts followed large changes of a gradient, but not always those of about 10%. In a few test crystals an s electron was worth about +3.6 mm/s of shift, and a p electron −0.4."]}, "run_times": {"this_property": ["r²SCAN single point with electric field gradients, 2 runs (9 atoms): 10 s (900 k-points) and 17 s (1,911 k-points) on 16 vCPUs (AMD EPYC).", "r²SCAN single point (9 atoms, 384 k-points): 29 s on 4 vCPUs (AMD EPYC).", "Together these used 9.1 vCPU-minutes."]}}